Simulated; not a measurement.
{"material": "amorphous SiO₂/largely crystalline HfO₂ with an oxide layer of 75% Al and 25% Ce", "family": "dipole layers between amorphous silica and largely crystalline hafnia", "design": {"dopant": "Al", "codopant": "Ce", "share": 25}, "added_cations_1e14_per_cm2": {"Al": 5.44, "Ce": 1.81}, "method": "Learned potentials made this structure. NEP89 quenched the two films, and PET-MAD relaxed them, and then, with every mass set to 25 u, melted the middle of the stack at 5000 K, held it at 3200 K for 4.5 ps, cooled it to 1400 K in 9 ps and then to 100 K, and relaxed it. r²SCAN at 500 eV (PAW, Γ point, dipole correction) then relaxed it for up to 12 steps, towards 0.12 eV/Å. Atoms tagged 0 stayed where the potentials put them, and those tagged 2 moved as one body. The undoped stacks' and crystalline oxides' values were calculated beforehand in the DFT code, with the same PAW files. A threshold shift is the vacuum step of a blank, which is the same stack with a layer of HfO₂, less this stack's.", "check_against_measurements": "This method missed its check: for six elements, differences between mean shifts were 0.32 V off, where 0.25 was allowed and predicting no change gives 0.44. That supports a large change's direction, and not its size. The other quantities are unchecked. Measured with Al alone, in other stacks: +40 mV for each 10¹⁴/cm² (Suarez-Segovia et al., IEEE Electron Device Letters), and +0.12 V for 0.56 nm of its oxide (Zheng et al., IEEE Transactions on Electron Devices, 2022). No measured shift was compared for Ce.", "limits": "There is no silicon channel, gate metal or fixed charge, and the layer was put at the interface by hand. The potentials have no explicit long-range electrostatics. PET-MAD's energies favour large dipoles more than r²SCAN's do, so it probably exaggerates differences between layers. The slab's free faces can set its gap. The melt's height is fixed by an assumed volume for each oxide, which the added thickness mostly repeats.", "note": "This is one small glass. Its step scatters from glass to glass by 0.6 to 1.2 V, depending on the layer, so only the mean of many is a prediction. A state's shares are as the DFT code divides it among the atoms, and another division would give other shares.", "zero_of_the_shifts": "The blank only adds HfO₂ to HfO₂, which should shift nothing, yet its vacuum step lies 0.26 ± 0.05 V from that of the stack with no layer, for an unknown cause. So the zero of these shifts is unsure by about that much, and those from the blank were mostly more negative than the measured ones. This layer's mean shift is negative from the blank and positive from the stack with no layer, so the calculation doesn't show which way it moves a threshold.", "threshold_shift_of_all_cells_V": {"mean": -0.021, "standard_error": 0.073, "cells": 122, "mean_from_the_stack_with_no_layer": 0.248}, "r2SCAN": {"vacuum_step_hafnia_less_silica_eV": -1.912, "slab_gap_eV": 1.522, "highest_filled_state_shares": {"O": 0.95, "Si": 0.02, "Hf": 0.0, "Al": 0.02, "Ce": 0.0}, "lowest_empty_state_shares": {"O": 0.07, "Si": 0.0, "Hf": 0.01, "Al": 0.0, "Ce": 0.92}, "threshold_shift_V": 0.905, "largest_force_left_eV_per_angstrom": 0.093, "dopants": {"Al": {"effective_coordination_number": 4.19, "oxygen_bond_angstrom": 1.793, "share_of_its_oxygens_on_Si": 0.42, "share_of_its_oxygens_on_Hf": 0.37}, "Ce": {"effective_coordination_number": 5.95, "oxygen_bond_angstrom": 2.276, "share_of_its_oxygens_on_Si": 0.15, "share_of_its_oxygens_on_Hf": 0.62}}, "Si_O_Si_bridges": 43, "oxygens_on_one_Si": 10, "O_O_bonds": 0}, "structure_from_the_learned_potentials": {"cell_angstrom": [10.5, 10.5, 29.0], "elements": "O Si O Si O O O O O O Si O Si O O O O Si O Si O O O Si O O Si O O O O Si Si Si O O Si O Si O O O O O O O Si Si Si O Si O Si Si O Si O O O O Si O Si Si O O O O O O Si O O Hf O O Hf Hf Hf Hf O Hf O O Hf O Hf Hf Hf Hf O Hf O O O Hf O O Hf Hf O O O O O O O O O O O Hf Hf O O O O O Hf O Hf Hf O Hf Hf O O O Hf O O O O O O O Hf O O O O O O O Al Ce O O Ce O Al O O O O Al Al Al O O O O Al O O", "tags": "011100111010010010100100011001100000111000110001110100000111101111111011211212222112122221111221122112222122121211212221211211122221121111121211111111111111111111111", "positions_angstrom": [[3.092, 1.121, 7.741], [8.451, 8.305, 10.92], [5.399, 5.723, 9.814], [4.335, 0.084, 12.617], [2.183, 6.984, 5.95], [3.866, 6.94, 7.99], [1.649, 2.425, 9.463], [9.846, 7.589, 10.424], [9.605, 7.477, 14.338], [9.058, 6.115, 8.659], [1.917, 9.514, 11.226], [5.565, 9.463, 7.583], [1.804, 0.98, 8.706], [1.063, 5.788, 12.726], [3.583, 2.873, 5.927], [0.832, 9.074, 6.588], [9.791, 2.779, 10.421], [8.568, 6.41, 7.149], [1.848, 10.199, 9.734], [7.041, 9.083, 8.144], [3.903, 4.361, 8.224], [7.603, 7.342, 11.911], [1.005, 6.893, 8.261], [4.42, 4.039, 6.71], [9.868, 6.897, 6.259], [5.363, 0.632, 11.479], [6.208, 1.972, 11.437], [9.535, 0.22, 5.58], [8.294, 2.97, 8.21], [9.124, 1.379, 13.036], [1.738, 7.894, 11.415], [8.001, 0.454, 6.113], [0.483, 0.132, 6.315], [3.167, 1.306, 6.136], [6.786, 10.088, 5.375], [8.024, 4.979, 6.526], [2.332, 6.408, 11.738], [6.944, 6.665, 14.322], [7.384, 6.026, 12.896], [7.524, 7.674, 7.39], [7.779, 2.079, 5.934], [0.487, 0.898, 7.762], [7.46, 8.842, 9.719], [8.746, 5.185, 12.987], [7.997, 10.326, 7.642], [5.934, 3.531, 6.916], [3.774, 6.914, 6.346], [8.322, 2.974, 9.824], [0.788, 3.41, 10.453], [1.548, 3.383, 11.846], [7.532, 3.424, 6.858], [3.404, 5.62, 12.649], [3.947, 5.738, 9.097], [5.308, 9.598, 5.986], [4.627, 8.132, 5.634], [0.841, 7.464, 6.738], [4.285, 0.281, 5.568], [7.601, 4.354, 10.295], [6.104, 9.016, 16.02], [8.826, 9.5, 12.007], [7.856, 1.836, 13.982], [4.343, 5.45, 5.882], [10.432, 6.395, 9.411], [6.083, 4.649, 10.798], [6.161, 5.208, 12.295], [0.805, 10.316, 12.137], [0.989, 8.301, 16.139], [2.82, 5.964, 10.219], [7.431, 1.744, 10.397], [1.712, 0.873, 5.503], [9.869, 10.451, 12.857], [5.315, 3.22, 10.882], [3.837, 3.145, 21.618], [6.707, 8.607, 17.919], [0.204, 6.589, 17.825], [9.038, 8.392, 23.573], [1.521, 8.348, 18.207], [10.334, 3.14, 23.201], [2.423, 8.393, 22.1], [5.086, 3.141, 23.202], [6.558, 10.141, 21.811], [6.65, 1.44, 18.452], [4.312, 1.228, 15.841], [9.087, 6.64, 21.615], [9.392, 10.146, 19.396], [9.037, 1.394, 23.573], [10.334, 6.64, 23.201], [10.336, 10.14, 23.202], [7.672, 1.391, 22.097], [1.543, 4.974, 18.375], [2.752, 8.367, 19.975], [4.095, 3.171, 19.54], [5.548, 3.166, 18.009], [9.086, 10.14, 21.616], [3.789, 8.394, 23.576], [6.642, 4.831, 18.377], [0.151, 10.158, 17.613], [3.788, 4.897, 23.577], [2.422, 4.894, 22.101], [4.227, 6.744, 19.514], [2.776, 6.637, 18.046], [0.979, 4.891, 23.623], [3.788, 1.394, 23.575], [9.038, 4.892, 23.574], [1.309, 6.643, 21.812], [10.48, 1.421, 19.518], [9.088, 3.141, 21.614], [6.231, 8.39, 23.621], [8.079, 3.02, 17.957], [6.56, 3.14, 21.812], [0.471, 5.0, 10.024], [5.086, 10.14, 23.202], [9.213, 4.061, 16.387], [7.992, 8.225, 19.708], [6.23, 1.39, 23.624], [5.84, 6.63, 17.995], [1.309, 3.141, 21.814], [1.309, 10.143, 21.813], [7.673, 4.891, 22.097], [7.979, 1.462, 20.014], [2.421, 1.392, 22.101], [9.306, 6.61, 19.411], [5.492, 10.349, 17.997], [7.672, 8.391, 22.098], [4.11, 10.159, 19.52], [2.682, 4.89, 20.008], [0.015, 8.395, 19.588], [3.837, 10.142, 21.617], [5.085, 6.64, 23.201], [6.558, 6.64, 21.81], [3.838, 6.644, 21.617], [5.25, 1.45, 19.899], [7.184, 0.647, 14.897], [0.98, 8.391, 23.625], [8.356, 2.977, 15.025], [2.748, 1.429, 19.882], [9.402, 3.114, 19.54], [5.191, 4.932, 19.827], [7.932, 4.927, 19.959], [0.98, 1.39, 23.625], [0.006, 4.89, 19.752], [6.23, 4.89, 23.623], [5.28, 8.467, 19.587], [5.175, 9.804, 13.75], [2.986, 1.785, 14.813], [7.702, 8.594, 14.571], [3.405, 1.22, 13.233], [2.756, 9.982, 18.006], [1.65, 1.436, 17.862], [6.748, 2.368, 12.928], [10.039, 7.172, 16.119], [10.329, 5.424, 15.428], [0.16, 3.43, 17.648], [9.911, 9.99, 14.432], [2.466, 3.437, 14.615], [2.315, 4.277, 13.136], [5.474, 0.07, 15.305], [10.122, 5.94, 13.68], [1.564, 0.893, 15.669], [2.771, 3.375, 17.973], [3.412, 9.592, 11.763], [8.387, 5.531, 17.506], [0.515, 9.97, 15.779], [7.957, 10.335, 18.057], [8.504, 8.038, 16.669]]}, "structure_after_r2SCAN": {"cell_angstrom": [10.5, 10.5, 29.0], "elements": "O Si O Si O O O O O O Si O Si O O O O Si O Si O O O Si O O Si O O O O Si Si Si O O Si O Si O O O O O O O Si Si Si O Si O Si Si O Si O O O O Si O Si Si O O O O O O Si O O Hf O O Hf Hf Hf Hf O Hf O O Hf O Hf Hf Hf Hf O Hf O O O Hf O O Hf Hf O O O O O O O O O O O Hf Hf O O O O O Hf O Hf Hf O Hf Hf O O O Hf O O O O O O O Hf O O O O O O O Al Ce O O Ce O Al O O O O Al Al Al O O O O Al O O", "tags": "011100111010010010100100011001100000111000110001110100000111101111111011211212222112122221111221122112222122121211212221211211122221121111121211111111111111111111111", "positions_angstrom": [[3.092, 1.121, 7.741], [8.497, 8.335, 10.89], [5.386, 5.721, 9.836], [4.499, 0.245, 12.68], [2.183, 6.984, 5.95], [3.866, 6.94, 7.99], [1.662, 2.423, 9.454], [9.872, 7.545, 10.459], [9.811, 7.606, 14.052], [9.058, 6.115, 8.659], [2.033, 9.654, 11.268], [5.565, 9.463, 7.583], [1.804, 0.98, 8.706], [1.15, 5.868, 12.447], [3.583, 2.873, 5.927], [0.832, 9.074, 6.588], [9.826, 2.8, 10.439], [8.568, 6.41, 7.149], [1.971, 10.24, 9.754], [7.041, 9.083, 8.144], [3.903, 4.361, 8.224], [7.609, 7.46, 11.946], [1.005, 6.893, 8.261], [4.42, 4.039, 6.71], [9.868, 6.897, 6.259], [5.575, 0.558, 11.505], [6.292, 1.982, 11.448], [9.535, 0.22, 5.58], [8.294, 2.97, 8.21], [9.105, 1.43, 12.981], [1.877, 8.041, 11.354], [8.001, 0.454, 6.113], [0.483, 0.132, 6.315], [3.167, 1.306, 6.136], [6.786, 10.088, 5.375], [8.024, 4.979, 6.526], [2.442, 6.557, 11.662], [7.17, 6.649, 14.308], [7.465, 6.047, 12.834], [7.524, 7.674, 7.39], [7.779, 2.079, 5.934], [0.487, 0.898, 7.762], [7.49, 8.844, 9.712], [8.862, 5.27, 12.752], [7.997, 10.326, 7.642], [5.934, 3.531, 6.916], [3.774, 6.914, 6.346], [8.366, 2.998, 9.816], [0.828, 3.423, 10.435], [1.62, 3.438, 11.817], [7.532, 3.424, 6.858], [3.498, 5.822, 12.632], [3.947, 5.738, 9.097], [5.308, 9.598, 5.986], [4.627, 8.132, 5.634], [0.841, 7.464, 6.738], [4.285, 0.281, 5.568], [7.617, 4.371, 10.272], [6.474, 9.011, 15.837], [8.912, 9.558, 11.935], [7.944, 2.025, 13.992], [4.343, 5.45, 5.882], [10.441, 6.374, 9.392], [6.104, 4.643, 10.79], [6.218, 5.244, 12.276], [0.868, 10.459, 12.1], [1.378, 8.472, 15.752], [2.809, 5.984, 10.184], [7.504, 1.764, 10.408], [1.712, 0.873, 5.503], [9.917, 10.554, 12.784], [5.357, 3.204, 10.888], [4.564, 3.319, 21.253], [7.35, 8.733, 17.634], [0.83, 6.721, 17.443], [9.764, 8.565, 23.207], [2.118, 8.479, 17.801], [11.061, 3.314, 22.836], [3.15, 8.566, 21.735], [5.813, 3.314, 22.837], [7.285, 10.314, 21.445], [7.335, 1.622, 18.054], [4.244, 1.451, 15.808], [9.814, 6.813, 21.25], [10.051, 10.311, 19.075], [9.764, 1.567, 23.207], [11.061, 6.814, 22.835], [11.062, 10.313, 22.836], [8.398, 1.564, 21.732], [2.208, 5.133, 18.011], [3.426, 8.537, 19.604], [4.779, 3.328, 19.167], [6.205, 3.335, 17.632], [9.813, 10.313, 21.25], [4.515, 8.567, 23.211], [7.303, 4.984, 18.038], [0.714, 10.293, 17.331], [4.515, 5.071, 23.211], [3.149, 5.067, 21.736], [4.877, 6.907, 19.144], [3.419, 6.81, 17.672], [1.706, 5.064, 23.258], [4.515, 1.568, 23.21], [9.765, 5.066, 23.208], [2.036, 6.816, 21.446], [11.194, 1.572, 19.156], [9.815, 3.315, 21.249], [6.958, 8.564, 23.255], [8.753, 3.159, 17.634], [7.286, 3.314, 21.447], [0.494, 4.968, 9.934], [5.812, 10.314, 22.836], [9.832, 4.148, 16.063], [8.664, 8.369, 19.424], [6.957, 1.564, 23.258], [6.493, 6.779, 17.714], [2.036, 3.315, 21.448], [2.036, 10.316, 21.447], [8.399, 5.064, 21.732], [8.69, 1.633, 19.648], [3.148, 1.566, 21.736], [9.973, 6.755, 19.06], [5.976, 10.692, 17.436], [8.398, 8.565, 21.732], [4.725, 10.348, 19.131], [3.386, 5.105, 19.637], [0.686, 8.53, 19.237], [4.564, 10.316, 21.252], [5.812, 6.814, 22.836], [7.285, 6.814, 21.445], [4.565, 6.817, 21.251], [5.969, 1.59, 19.522], [7.276, 1.05, 15.134], [1.707, 8.565, 23.259], [8.664, 3.231, 14.807], [3.45, 1.583, 19.494], [10.121, 3.25, 19.188], [5.87, 5.08, 19.485], [8.615, 5.096, 19.606], [1.707, 1.564, 23.26], [0.701, 5.057, 19.408], [6.957, 5.063, 23.258], [5.932, 8.706, 19.193], [5.264, 10.093, 13.937], [3.104, 2.026, 14.557], [7.865, 8.637, 14.326], [3.72, 1.587, 13.039], [3.354, 10.092, 17.624], [2.342, 1.578, 17.418], [6.788, 2.452, 12.938], [10.466, 7.3, 15.788], [10.744, 5.594, 15.047], [0.825, 3.576, 17.311], [9.979, 10.098, 14.356], [2.522, 3.655, 14.523], [2.391, 4.451, 13.013], [5.639, 0.28, 15.551], [10.235, 6.066, 13.379], [1.71, 1.074, 15.27], [3.423, 3.544, 17.656], [3.451, 9.746, 11.989], [9.053, 5.642, 17.155], [0.774, 10.114, 15.524], [8.527, 10.455, 17.793], [8.989, 8.143, 16.471]]}, "run_times": ["melt and quench of 2 cells with the learned potential PET-MAD, 64 runs (165 atoms): 2,062 to 5,563 s each on 4 vCPUs (AMD EPYC, Intel Xeon).", "r²SCAN relaxation, 128 runs (165 atoms): 349 to 7,947 s each on 16 vCPUs (AMD EPYC, Intel Xeon).", "HSE06 single point, 4 runs (165 atoms): 695 to 924 s each on 16 vCPUs (AMD EPYC)."]}